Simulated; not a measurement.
{"step": "SiCl2* → SiCl* + Cl*", "face": "C54-TiSi₂(111)", "about": "Part of a network of reactions for the thermal atomic layer deposition of TiSi2 on itself. The slab was cut from the crystal at rev-vdW-DF2's lattice (a = 4.805, b = 8.267, c = 8.541 Å), and is 6.9 Å thick, with its lowest 42% of atoms held and Si outermost. In rev-vdW-DF2 it had the lowest surface energy of 26 endings of 9 low-index faces that aren't polar, each in its smallest cell, at chemical potentials midway between those of the film's equilibria with its two neighbouring solids. In rev-vdW-DF2's tests of this slab with Cl, CO and an adatom, a finer k-mesh than the energies' moved an energy of adsorption by up to 0.01 eV (1.1%), a wider cell (where the site was the same) by 0.006 eV (0.5%), and more held layers by 0.04 eV (3.5%), where the percentages are of those energies' mean size. The film is taken to be this form of the crystal, though it may grow in another, or be amorphous.", "method": "Plane-wave PAW DFT in our DFT code. rev-vdW-DF2 made the structures and vibrations, from starts that learned potentials proposed, and r²SCAN+rVV10, optB88-vdW and RPBE are single points on those structures. optB88-vdW is close kin to rev-vdW-DF2, so their agreement shows little, and RPBE has no dispersion, so it binds large fragments too weakly. A star marks what is adsorbed. Each fragment is alone in its cell on a clean face, where a film that grows is crowded and rough. Energies are electronic, with no zero-point energy unless they say so. The slab is Ti24Si48, with its lowest 30 atoms held, in a cell of 1.36 nm² by 22.5 Å, with a dipole correction. Its k-mesh is 2×2 shifted for structures and 3×3 for energies, which are extrapolated from a Gaussian smearing of 0.2 eV. Each energy had a search for lower electronic states. rev-vdW-DF2's also tested for a magnet, and the other methods have spin only where it found one. Wavenumbers are with the slab held still, so by the reduced mass the stretch of a bond to one of its atoms is too low, by up to about half where that atom is much the lighter. Reactants and products are each at their lowest found, and apart, from runs that aren't among those timed here. Free molecules and solids were relaxed in rev-vdW-DF2 too, in cells and meshes of their own, and each method has one cutoff for them and the slab. Atoms count as bonded within 1.22 times the sum of their covalent radii plus 0.1 Å, and hollows of different stacking aren't told apart.", "search": "The learned potential PET-MAD began 18 scans and 40 guesses with the bonds half made, and refined the lowest, which it also tried at 24 other places. Another learned potential climbed from 32 copies of the lowest tops. DFT tried 4 of the lowest paths, and a lower one may exist. Moves between sites and conformers are taken to be faster than the step. One calculator jumped between all these structures, which is the likely cause of any warning on its trajectory's energy.", "known_errors": ["Against 15 barriers of small molecules on Ru, Rh, Ir and NiAl, derived from measurements (three are those of functionals that match molecular beams, one of them RPBE), the mean absolute error was 0.41 eV (46% of the mean size) in rev-vdW-DF2, 0.50 (55%) in r²SCAN+rVV10, 0.35 (39%) in optB88-vdW and 0.16 (18%) in RPBE. On average rev-vdW-DF2 put the 7 from the gas 0.56 eV (77%) too low, the 5 splittings on the surface 0.29 eV (31%) too low and the 3 recombinations 0.28 eV (22%) too high. In rev-vdW-DF2, 29 differences between them of over 0.2 eV (0.87 on average) were 58% off, and 86% had the right sign. So rev-vdW-DF2 missed our pass mark (0.2 eV and 25%, with differences under 50% off and 85% right in sign). RPBE met it. Trends between faces are barely tested. No measured case had a halogen, a precursor or a large ligand, or was on Mo or a silicide.", "A random 162 steps were searched again on PET-MAD alone, about three times as hard and from another seed. In rev-vdW-DF2 its top was over 0.1 eV lower (about 14% of a typical barrier) in 24, and that much higher in 11. Only 10 of the lower ones were converged saddles that lead to the products, and those were at most 0.5 eV lower.", "As a test of the program alone, VASP made r²SCAN+rVV10 single points on the same structures for 1099 steps of smaller fragments without spin. Its barriers differed from our DFT code's by a mean 0.004 eV (0.6% of their mean size), and by at most 0.03."], "outcome": "The top is a saddle that was converged on DFT's forces, with a negative curvature along its mode. DFT relaxations from its two sides gave the structures before and after it. Those could stop at 0.05 eV/Å, so either may be a shelf and no true minimum.", "top_above_the_reactants_eV": {"rev-vdW-DF2": 0.49, "r²SCAN+rVV10": 0.62, "optB88-vdW": 0.54, "RPBE": 0.75, "range": "0.26 eV, 43% of their mean size (0.13 eV without RPBE)"}, "top_above_the_free_molecule_eV": {"rev-vdW-DF2": -1.47, "r²SCAN+rVV10": -1.6, "optB88-vdW": -1.36, "RPBE": -0.51, "range": "1.09 eV, 88% of their mean size (0.24 eV without RPBE)", "signs": "agree"}, "reaction_energy_eV": {"rev-vdW-DF2": 0.12, "r²SCAN+rVV10": 0.17, "optB88-vdW": 0.22, "RPBE": 0.22, "range": "0.10 eV, 55% of their mean size (0.10 eV without RPBE)", "signs": "agree"}, "rates": {"about": "By transition-state theory, at kT/h over the highest in free energy of the top and the two sides, with no tunnelling, diffusion or count of equivalent paths. Where two fragments meet, a constant is per site, and is to be multiplied by both coverages. The adsorbate's atoms vibrate harmonically on a rigid slab, with imaginary modes and those under 50 cm⁻¹ raised to that, which understates the entropy of what is loosely bound.", "°C": [200, 300, 400], "forward": {"rev-vdW-DF2_zero_point_change_to_the_top_eV": -0.02, "rev-vdW-DF2_prefactor_over_the_top_at_300_°C_per_s": "1.3e+12", "log10_rate_constant_per_s": {"rev-vdW-DF2": [7.1, 8.0, 8.6], "r²SCAN+rVV10": [5.7, 6.8, 7.6], "optB88-vdW": [6.5, 7.5, 8.2], "RPBE": [4.3, 5.7, 6.6], "range": [2.8, 2.3, 2.0], "range_without_RPBE": [1.4, 1.2, 1.0]}}, "backward": {"rev-vdW-DF2_zero_point_change_to_the_top_eV": -0.01, "rev-vdW-DF2_prefactor_over_the_top_at_300_°C_per_s": "2.4e+12", "log10_rate_constant_per_s": {"rev-vdW-DF2": [8.5, 9.2, 9.7], "r²SCAN+rVV10": [7.8, 8.6, 9.2], "optB88-vdW": [9.1, 9.7, 10.1], "RPBE": [6.8, 7.8, 8.5], "range": [2.3, 1.9, 1.6], "range_without_RPBE": [1.3, 1.1, 0.9]}}, "from_the_gas": {"about": "Of an ideal gas that is trapped at every collision, and then either leaves or takes this step, on 15 sites a nm².", "collisions_per_site_and_s_at_10_Pa": [8100.0, 7400.0, 6800.0], "log10_chance_per_collision": {"rev-vdW-DF2": [0.0, 0.0, 0.0], "r²SCAN+rVV10": [0.0, 0.0, 0.0], "optB88-vdW": [0.0, 0.0, 0.0], "RPBE": [-0.3, -0.7, -1.2], "range": [0.3, 0.7, 1.2], "range_without_RPBE": [0.0, 0.0, 0.0]}}}, "in_rev-vdW-DF2": {"apart": {"SiCl2*": "Si to 2 Si and 1 Ti", "Cl*": "Cl to 1 Si and 1 Ti", "SiCl*": "Si to 3 Si and 2 Ti"}, "along_the_path": {"before": {"eV_against_the_top_on_the_structures_mesh": 0.0, "parting_Cl1–Si2_Å": 2.33, "bonded": "Cl to 1 Ti; Si to 2 Si and 3 Ti"}, "top": {"eV_against_the_top_on_the_structures_mesh": 0.0, "parting_Cl1–Si2_Å": 2.44, "bonded": "Cl to 1 Ti; Si to 2 Si and 3 Ti"}, "after": {"eV_against_the_top_on_the_structures_mesh": -0.33, "parting_Cl1–Si2_Å": 3.77, "bonded": "Cl to 1 Si and 1 Ti; Si to 2 Si and 3 Ti"}}, "at_the_top": {"bonds_to_the_slab_Å": {"Cl1–Ti(s)": [2.52], "Si2–Si(s)": [2.41, 2.81], "Si2–Ti(s)": [2.53, 2.95, 3.07]}, "own_bonds_Å": {"Cl1–Si2": 2.44, "Si2–Cl3": 2.1}, "bader_charge_e": -0.64, "bader_charges_e": {"Cl1": -0.65, "Si2": 0.74, "Cl3": -0.73}, "work_function_eV": {"clean": 4.68, "with_it": 4.94}, "d_band_centre_of_the_bonded_atoms_when_clean_eV": 1.1, "largest_move_of_a_slab_atom_Å": 1.11, "wavenumbers_cm-1": "49 68 91 101 130 177 226 260 478", "structure_Å": "Cl1 0.00 0.00 1.58; Si2 1.71 1.41 0.54; Cl3 2.74 1.56 2.37; Ti(s) -0.66 0.03 -0.86; Ti(s) 2.33 0.71 -1.80; Ti(s) 2.19 3.86 -1.03; Si(s) 4.09 2.30 -0.65; Si(s) 0.08 3.17 0.28"}}, "notes": ["No barrier was sought between the gas and its adsorbed state."], "doubts": ["Some of these results are doubtful; see the notes after them."], "notes_on_the_results": {"doubts": ["On a rigid slab the saddle has no imaginary mode, so its lowest one is left out of the rates.", "The top moves an atom of the slab by 1.11 Å, so it doesn't simply lie on the face as that was cut."]}, "run_times": ["a search for a fragment's poses with the learned potential PET-MAD (75 atoms): 354 s on 16 vCPUs (AMD EPYC).", "a search for a step's saddles with the learned potential PET-MAD (75 atoms): 394 s on 16 vCPUs (AMD EPYC).", "rev-vdW-DF2 search for a saddle and its ends in our DFT code, with the learned potential PET-MAD choosing the steps, 2 runs (75 atoms): 417 to 765 s each on 16 vCPUs (AMD EPYC).", "rev-vdW-DF2 relaxation of a slab in our DFT code (72 atoms): 25 s on 16 vCPUs (AMD EPYC).", "rev-vdW-DF2 single point on a slab in our DFT code, with a search for lower electronic states, 3 runs (72 to 75 atoms): 15 to 241 s each on 16 vCPUs (AMD EPYC).", "r²SCAN+rVV10 single point on a slab in our DFT code, with a search for lower electronic states, 2 runs (72 to 75 atoms): 68 to 146 s each on 16 vCPUs (AMD EPYC).", "optB88-vdW single point on a slab in our DFT code, with a search for lower electronic states, 2 runs (72 to 75 atoms): 23 to 50 s each on 16 vCPUs (AMD EPYC).", "RPBE single point on a slab in our DFT code, with a search for lower electronic states, 2 runs (72 to 75 atoms): 31 s each on 16 vCPUs (AMD EPYC).", "searches for saddles and their ends with a learned potential, and not DFT (75 atoms): 23 s on one shared H100.", "rev-vdW-DF2 force constants of an adsorbate by finite differences in our DFT code (75 atoms): 232 s on 16 vCPUs (AMD EPYC)."]}